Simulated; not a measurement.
{"material": "amorphous Si₀.₆Y₀.₄O₁.₈ on monolayer MoSe₂", "family": "amorphous insulators on monolayer channels", "design": {"channel": "MoSe2", "host": "Si", "guest": "Y", "share": 0.4, "nitrogen": 0}, "what": "one cell of amorphous Si₀.₆Y₀.₄O₁.₈", "formula": "Y16O72Si24", "method": "Quenched from the melt with the learned potential PET-MAD, which also gave the vibrations, and relaxed with its cell in r²SCAN (our DFT code). The gap with vibrations is from one snapshot, so its difference from the gap at rest is noisy. A gap is at Γ. It passes over one filled level for every 20 anions, and up to as many empty ones that are spread over fewer than ten atoms. The optical permittivity is from r²SCAN in VASP.", "check_against_measurements": {"summary": "This method failed its check, against 20 barriers for holes by photoemission on MoS₂ and WS₂ of one or more layers. A change of insulator was 1.31 eV off (root mean square), where 0.5 was allowed and predicting no change gives 1.28. The values were 1.0 eV off, and the worst, one each of TiO₂ and ZnO, 2.5 eV. Three changes of channel on silica were 0.95 eV off, against 0.57. Six conduction edges by internal photoemission were from 0.4 eV too low to 1.4 eV too high. These figures are from before hydrogen was tethered to the anions in the melt. The channel's gap, which the barrier for electrons subtracts, is unchecked, as are the density, the permittivity and the bonds.", "properties": {}}, "caveats": ["By our own rule, a cell is partly crystallised if its cations' strongest Bragg peak is over half a perfect crystal's. Glassy ones have 0.15 to 0.4 of it, and some lie between.", "The hybrid's gaps of these glasses can miss those of real films by about 2 eV either way. Silica's is 9.9 eV against a measured 8.9 (Afanas'ev and Stesmans, 2000)."], "quench_ps": 13.8, "partly_crystallised": false, "density_g_cm3": 3.234, "optical_permittivity_zz": 2.631, "gap_ev": {"r2scan": 5.24, "hse06": 6.302, "dielectric_dependent_pbe0": 8.329, "dielectric_dependent_pbe0_with_vibrations": 7.878}, "cations": {"Si": {"anions_around": 4.0, "median_bond_angstrom": 1.627}, "Y": {"anions_around": 6.625, "median_bond_angstrom": 2.341}}, "largest_force_left_ev_angstrom": 0.044, "structure_from_learned_potential": {"lattice_angstrom": [[11.957, 0.0, 0.0], [0.0, 11.957, 0.0], [0.0, 0.0, 11.957]], "sites_fractional": [["O", 0.1063, 0.688, 0.538], ["O", 0.4022, 0.1728, 0.2985], ["O", 0.0179, 0.6376, 0.2534], ["Si", 0.0203, 0.146, 0.5361], ["O", 0.2067, 0.2039, 0.9553], ["Y", 0.1626, 0.3655, 0.0261], ["Si", 0.5565, 0.7282, 0.6324], ["O", 0.6377, 0.137, 0.1004], ["Y", 0.5432, 0.9257, 0.4315], ["O", 0.4865, 0.6669, 0.3152], ["O", 0.342, 0.7356, 0.9739], ["O", 0.5481, 0.4311, 0.7393], ["O", 0.6578, 0.5819, 0.8498], ["O", 0.6061, 0.9592, 0.8483], ["O", 0.8428, 0.2366, 0.985], ["Y", 0.8089, 0.7899, 0.0862], ["Si", 0.0826, 0.9949, 0.6505], ["Y", 0.6293, 0.5416, 0.0624], ["O", 0.6272, 0.2585, 0.6261], ["Y", 0.2053, 0.3896, 0.3321], ["O", 0.0914, 0.8114, 0.1327], ["Si", 0.7038, 0.8775, 0.808], ["Si", 0.5599, 0.217, 0.0237], ["Si", 0.0798, 0.8766, 0.0176], ["O", 0.9055, 0.6121, 0.8235], ["O", 0.9571, 0.0339, 0.6024], ["O", 0.1216, 0.9019, 0.5597], ["O", 0.2603, 0.7708, 0.6783], ["Si", 0.184, 0.1018, 0.0381], ["O", 0.6929, 0.8337, 0.4303], ["O", 0.77, 0.3269, 0.3653], ["O", 0.961, 0.2617, 0.5535], ["Si", 0.9974, 0.5032, 0.2606], ["O", 0.8309, 0.0392, 0.4257], ["O", 0.6603, 0.7865, 0.7115], ["O", 0.0991, 0.4583, 0.1782], ["Y", 0.114, 0.6332, 0.0827], ["O", 0.5125, 0.9425, 0.0998], ["Si", 0.5359, 0.5526, 0.8018], ["O", 0.4555, 0.5432, 0.9124], ["O", 0.2059, 0.9328, 0.2803], ["Si", 0.1969, 0.7879, 0.5648], ["O", 0.6144, 0.0248, 0.2818], ["O", 0.8076, 0.9366, 0.7455], ["O", 0.924, 0.6501, 0.0325], ["Y", 0.0688, 0.8103, 0.3164], ["Si", 0.9698, 0.6989, 0.5448], ["Si", 0.5496, 0.1525, 0.5957], ["Si", 0.3835, 0.619, 0.2453], ["O", 0.4517, 0.1967, 0.5123], ["O", 0.8087, 0.4608, 0.9689], ["O", 0.2549, 0.2954, 0.1789], ["Y", 0.8149, 0.9069, 0.5506], ["O", 0.1341, 0.1168, 0.6119], ["Si", 0.7649, 0.4376, 0.2846], ["Y", 0.8797, 0.4121, 0.4999], ["O", 0.6352, 0.6448, 0.5597], ["O", 0.9542, 0.9205, 0.9946], ["O", 0.7425, 0.9569, 0.1119], ["O", 0.0286, 0.4477, 0.3806], ["O", 0.1868, 0.9635, 0.9982], ["O", 0.4853, 0.65, 0.7213], ["O", 0.7336, 0.3175, 0.8097], ["O", 0.4444, 0.586, 0.1158], ["Si", 0.4995, 0.0435, 0.8322], ["Si", 0.9292, 0.0549, 0.3316], ["O", 0.2495, 0.2497, 0.4352], ["O", 0.412, 0.8937, 0.3083], ["O", 0.3253, 0.5124, 0.3017], ["O", 0.9144, 0.5789, 0.5638], ["O", 0.2873, 0.706, 0.1986], ["Y", 0.7755, 0.6125, 0.6938], ["O", 0.2641, 0.8062, 0.4472], ["Si", 0.62, 0.0056, 0.1473], ["O", 0.6574, 0.4429, 0.2069], ["Y", 0.2657, 0.8493, 0.836], ["O", 0.8811, 0.4527, 0.2113], ["O", 0.5237, 0.1535, 0.9107], ["Y", 0.6564, 0.6687, 0.3651], ["O", 0.0912, 0.9402, 0.7717], ["O", 0.6267, 0.0701, 0.5191], ["O", 0.9128, 0.7667, 0.6511], ["O", 0.1053, 0.7772, 0.9256], ["Y", 0.8846, 0.0884, 0.0766], ["O", 0.0329, 0.1093, 0.4041], ["O", 0.6949, 0.6776, 0.1594], ["Si", 0.353, 0.2031, 0.1754], ["O", 0.9567, 0.9429, 0.2634], ["Y", 0.7097, 0.1559, 0.3615], ["O", 0.0639, 0.1165, 0.0942], ["O", 0.5009, 0.0907, 0.7039], ["O", 0.451, 0.2529, 0.0953], ["O", 0.3281, 0.0292, 0.4524], ["O", 0.7642, 0.8053, 0.907], ["Si", 0.6619, 0.3628, 0.704], ["Si", 0.9175, 0.5471, 0.9419], ["Y", 0.9429, 0.8145, 0.8251], ["Si", 0.7635, 0.3319, 0.9403], ["O", 0.6349, 0.3308, 0.9983], ["Si", 0.3498, 0.1645, 0.4278], ["O", 0.7493, 0.4394, 0.6358], ["O", 0.4889, 0.8231, 0.5714], ["O", 0.7772, 0.5343, 0.3795], ["O", 0.0344, 0.4814, 0.9576], ["O", 0.2566, 0.5291, 0.0083], ["Y", 0.3465, 0.8813, 0.1368], ["Si", 0.3687, 0.6045, 1.0], ["O", 0.3861, 0.9783, 0.8557], ["O", 0.2976, 0.0886, 0.1209], ["Si", 0.2977, 0.9193, 0.3754], ["O", 0.8641, 0.1421, 0.2487], ["O", 0.9318, 0.782, 0.445]]}, "structure_after_r2scan": {"lattice_angstrom": [[12.026, -0.332, 0.014], [-0.332, 11.708, -0.04], [0.014, -0.04, 11.855]], "sites_fractional": [["O", 0.102, 0.7027, 0.5037], ["O", 0.4133, 0.2, 0.3086], ["O", 0.0152, 0.6313, 0.2521], ["Si", 0.0105, 0.1407, 0.5354], ["O", 0.2287, 0.2113, 0.9516], ["Y", 0.1573, 0.3611, 0.0263], ["Si", 0.5601, 0.709, 0.6334], ["O", 0.6286, 0.1414, 0.1263], ["Y", 0.5192, 0.8837, 0.4145], ["O", 0.4896, 0.7077, 0.3128], ["O", 0.3486, 0.7289, 0.956], ["O", 0.5488, 0.4042, 0.7475], ["O", 0.6601, 0.5686, 0.8505], ["O", 0.6054, 0.9481, 0.8444], ["O", 0.8533, 0.2441, 0.9885], ["Y", 0.8247, 0.8036, 0.0971], ["Si", 0.0873, 0.9953, 0.6448], ["Y", 0.6342, 0.5473, 0.0608], ["O", 0.6339, 0.2311, 0.6332], ["Y", 0.2072, 0.4062, 0.3342], ["O", 0.0839, 0.8155, 0.1351], ["Si", 0.7054, 0.8689, 0.8133], ["Si", 0.5654, 0.2181, 0.0351], ["Si", 0.0845, 0.8813, 0.019], ["O", 0.9109, 0.6165, 0.8211], ["O", 0.9592, 0.0164, 0.5975], ["O", 0.1368, 0.9099, 0.5523], ["O", 0.2525, 0.7592, 0.6664], ["Si", 0.1975, 0.1142, 0.0409], ["O", 0.6831, 0.8221, 0.4322], ["O", 0.7517, 0.3186, 0.3648], ["O", 0.9462, 0.2512, 0.5589], ["Si", 0.9926, 0.4933, 0.2596], ["O", 0.8135, 0.0362, 0.4313], ["O", 0.6645, 0.7725, 0.7138], ["O", 0.0956, 0.4535, 0.1787], ["Y", 0.1199, 0.6355, 0.0858], ["O", 0.527, 0.9326, 0.0784], ["Si", 0.5375, 0.5308, 0.8052], ["O", 0.4601, 0.5291, 0.9198], ["O", 0.1722, 0.9473, 0.3008], ["Si", 0.2044, 0.7934, 0.5489], ["O", 0.6233, 0.9867, 0.2747], ["O", 0.8087, 0.9323, 0.748], ["O", 0.9283, 0.6627, 0.031], ["Y", 0.048, 0.8124, 0.3176], ["Si", 0.9678, 0.6967, 0.5393], ["Si", 0.5332, 0.1391, 0.5986], ["Si", 0.388, 0.6454, 0.2408], ["O", 0.4412, 0.2126, 0.5354], ["O", 0.8143, 0.4673, 0.9698], ["O", 0.2648, 0.312, 0.1824], ["Y", 0.8041, 0.8944, 0.5533], ["O", 0.127, 0.1266, 0.6089], ["Si", 0.7598, 0.4325, 0.2865], ["Y", 0.875, 0.4018, 0.5001], ["O", 0.6386, 0.6292, 0.5583], ["O", 0.965, 0.9308, 0.9922], ["O", 0.7499, 0.9703, 0.0884], ["O", 0.0234, 0.4398, 0.3806], ["O", 0.1913, 0.974, 0.0048], ["O", 0.4882, 0.6235, 0.7206], ["O", 0.7387, 0.3086, 0.8144], ["O", 0.4514, 0.6027, 0.1165], ["Si", 0.5024, 0.0329, 0.8425], ["Si", 0.9089, 0.0512, 0.333], ["O", 0.2538, 0.2716, 0.4377], ["O", 0.3909, 0.9321, 0.2832], ["O", 0.3283, 0.54, 0.3061], ["O", 0.9225, 0.5702, 0.5704], ["O", 0.2939, 0.7242, 0.1845], ["Y", 0.7775, 0.6037, 0.6946], ["O", 0.2888, 0.8233, 0.4436], ["Si", 0.6291, 0.9984, 0.1395], ["O", 0.6506, 0.4581, 0.2171], ["Y", 0.265, 0.8389, 0.8258], ["O", 0.8749, 0.4385, 0.2095], ["O", 0.5369, 0.1452, 0.9218], ["Y", 0.6637, 0.6584, 0.3589], ["O", 0.099, 0.9396, 0.7663], ["O", 0.5836, 0.0557, 0.5035], ["O", 0.922, 0.768, 0.6484], ["O", 0.1111, 0.781, 0.9269], ["Y", 0.8996, 0.0995, 0.0782], ["O", 0.0184, 0.1055, 0.4013], ["O", 0.7046, 0.6849, 0.163], ["Si", 0.3614, 0.2225, 0.1838], ["O", 0.9275, 0.9363, 0.2584], ["Y", 0.6865, 0.1408, 0.3585], ["O", 0.0793, 0.1461, 0.0931], ["O", 0.4882, 0.0763, 0.7124], ["O", 0.459, 0.267, 0.0975], ["O", 0.3176, 0.0497, 0.4502], ["O", 0.7659, 0.8009, 0.9133], ["Si", 0.6632, 0.3436, 0.7085], ["Si", 0.9239, 0.5561, 0.9422], ["Y", 0.9436, 0.8173, 0.8258], ["Si", 0.771, 0.3336, 0.944], ["O", 0.6473, 0.3317, 0.008], ["Si", 0.3506, 0.1859, 0.4357], ["O", 0.7457, 0.428, 0.6363], ["O", 0.4898, 0.8026, 0.5784], ["O", 0.7877, 0.5309, 0.3814], ["O", 0.0386, 0.493, 0.96], ["O", 0.2598, 0.5255, 0.0161], ["Y", 0.3583, 0.8951, 0.1051], ["Si", 0.3741, 0.6016, 0.9986], ["O", 0.3888, 0.967, 0.8826], ["O", 0.3047, 0.1013, 0.1299], ["Si", 0.2849, 0.943, 0.3655], ["O", 0.854, 0.1415, 0.2498], ["O", 0.9104, 0.7698, 0.4416]]}, "run_times": ["r²SCAN and HSE06 on the channel in our DFT code, 2 runs (3 to 12 atoms): 10 to 58 s each on 16 vCPUs (AMD EPYC).", "melt, quench and vibrations of the glass with PET-MAD, 6 runs (112 atoms): 1,840 to 2,457 s each on 4 vCPUs (AMD EPYC).", "r²SCAN relaxation of the glass in our DFT code, 6 runs (112 atoms): 93 to 392 s each on 16 vCPUs (AMD EPYC, Intel Xeon).", "levels of the glass in our DFT code, once with HSE06 and twice with dielectric-dependent PBE0, 6 runs (112 atoms): 180 to 493 s each on 16 vCPUs (AMD EPYC, Intel Xeon).", "melt and quench of the film with PET-MAD, 16 runs (138 atoms): 1,823 to 3,095 s each on 4 vCPUs (AMD EPYC).", "relaxation of the sheet on the film with PET-MAD and D3, 16 runs (174 atoms): 323 to 817 s each on 4 vCPUs (AMD EPYC, Intel Xeon).", "r²SCAN+rVV10 relaxation of the stack in our DFT code, 16 runs (174 atoms): 88 to 236 s each on 16 vCPUs (AMD EPYC, Intel Xeon)."]}